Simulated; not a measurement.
{"formula": "MgZn3S4", "space_group": "P-43m", "property": "Pockels effect", "method": {"name": "r²SCAN perturbation theory for χ⁽²⁾, the Raman tensors, the Born charges and the vibrations at Γ, in a clamped cell at 0 K and at low optical frequency", "program": "The DFT code, with our own scripts for combining those by Veithen, Gonze and Ghosez's formula", "known_error": "In our tests on ten bulk crystals with gaps over 1.5 eV in r²SCAN, a main entry was typically 16% from the measured one and 0.6 to 1.3 times it, but three or four times off against films of AlN and GaN, and other entries were rougher."}, "notes": ["r is in Voigt's notation, with x, y and z along a, b and c. Symmetry gives the entries that aren't listed, and all change sign in the inverted crystal.", "Each largest value is over all polarisations of the light and directions of the field. The field's sense, which isn't given, is the one that makes r positive, and its parts' signs follow that.", "A field E changes the refractive index n by −n³rE/2.", "A direction in square brackets is a lattice vector's.", "The remaining notes are on the crystal's structure and ground state.", "The gap in r²SCAN is typically 20 to 30% too narrow, by our tests."], "structure": {"cell": {"a": 5.458}, "sites": [["Mg", "1a", 0, 0, 0], ["Zn", "3c", 0, 0.5, 0.5], ["S", "4e", 0.2562, 0.2562, 0.2562]], "relaxed_in": "r²SCAN", "starting_structure": "a calculated one from the Materials Project"}, "values": {"largest_r_pm_per_V": 1.56, "largest_n3r_pm_per_V": 17.3, "largest_n3r_over_the_permittivity_along_the_field_pm_per_V": 2.17, "of_the_largest_r": {"light_polarised": "along [111]", "field": "along [111]", "electrons_part_pm_per_V": 1.27, "ions_part_pm_per_V": 0.29, "clamped_permittivity_along_the_field": 7.98, "vibrations_that_give_most": [{"frequency_cm-1": 230, "part_pm_per_V": 0.13, "kinetic_energy": "69% on Zn, 20% on S and 12% on Mg"}, {"frequency_cm-1": 278, "part_pm_per_V": 0.1, "kinetic_energy": "71% on S and 25% on Zn"}, {"frequency_cm-1": 108, "part_pm_per_V": 0.08, "kinetic_energy": "50% on Zn, 29% on S and 21% on Mg"}]}, "r_pm_per_V": {"r41": -1.35}, "electrons_parts_pm_per_V": {"r41": -1.1}, "ions_parts_pm_per_V": {"r41": -0.26}, "refractive_index": 2.229}, "ground_state": {"method": "r²SCAN", "program": "dft", "energy_above_hull_meV_per_atom": 19, "magnetic_order": "none"}, "notes_on_the_results": {"notes": ["The electrons' response keeps r²SCAN's own gap, which is about 2.9 eV on its k-mesh, though a mesh can miss the band edges. The cell is clamped, as above its acoustic resonances, so the part that a piezoelectric strain adds is left out.", "The product n³r is largest for about the same light and field as r.", "The ratio of n³r to the clamped permittivity along the field is largest for about the same light and field as r."]}, "run_times": {"this_property": ["r²SCAN DFPT Raman tensors and χ⁽²⁾ with their ground state (8 atoms, 5×5×5 k-mesh, further k-points of its own for the field's response): 27 s on 16 vCPUs (AMD EPYC).", "r²SCAN DFPT Γ-point phonons, permittivity and Born charges with their ground state (8 atoms, 5×5×5 k-mesh, further k-points of its own for the field's response): 27 s on 16 vCPUs (Intel Xeon).", "Together these used 14 vCPU-minutes."]}}